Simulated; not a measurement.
{"formula": "La2Ti2O7", "space_group": "P2_1", "property": "relaxed structure and ground state", "method": {"name": "PBE0", "program": "dft", "in_general": "The crystal is relaxed with density functional theory in a plane-wave PAW code, using PBE0, a hybrid functional with a quarter of exact exchange, with spin. DFT starts from a learned potential's guess (PET-MAD or PET-OMat) where that lies near the starting structure, and from the starting structure too where the guess goes far. A few collinear magnetic orders are tried wherever a moment survives, and the relaxation keeps the starting symmetry unless such an order lowers it. All this is at 0 K, for perfectly ordered crystals, without zero-point energy, spin–orbit coupling, a Hubbard U or long-range dispersion forces. Here r²SCAN relaxes each crystal first and searches its magnetic orders. PBE0 then relaxes it again on a coarser k-mesh, and its energy is corrected to the usual mesh by the change that r²SCAN shows between the two. In HSE06, where we tested it, that leaves an error of about 2 meV per atom in an insulator, and up to 20 in a metal. Where both functionals give a crystal no moments and a gap of over 0.15 eV, and r²SCAN shows that the coarser mesh displaces its structure, that is corrected in the same way."}, "structure": {"cell": {"a": 7.739, "b": 5.554, "c": 13.102, "beta": 98.51}, "sites": [["La", "2a", 0.1474, 0, 0.0791], ["La", "2a", 0.227, 0.5956, 0.4039], ["La", "2a", 0.2792, 0.1013, 0.6147], ["La", "2a", 0.3504, 0.5482, 0.8867], ["Ti", "2a", 0.0319, 0.5891, 0.6193], ["Ti", "2a", 0.0763, 0.0566, 0.8216], ["Ti", "2a", 0.4166, 0.5512, 0.1748], ["Ti", "2a", 0.4728, 0.0906, 0.379], ["O", "2a", 0.0348, 0.3385, 0.5177], ["O", "2a", 0.0287, 0.9004, 0.6856], ["O", "2a", 0.0848, 0.7968, 0.9061], ["O", "2a", 0.1041, 0.3911, 0.725], ["O", "2a", 0.1229, 0.2755, 0.9288], ["O", "2a", 0.174, 0.6385, 0.1951], ["O", "2a", 0.2234, 0.0541, 0.3929], ["O", "2a", 0.2731, 0.6688, 0.5928], ["O", "2a", 0.3271, 0.0229, 0.8072], ["O", "2a", 0.3824, 0.279, 0.1065], ["O", "2a", 0.405, 0.7638, 0.062], ["O", "2a", 0.4375, 0.4053, 0.3162], ["O", "2a", 0.4748, 0.3377, 0.5199], ["O", "2a", 0.4919, 0.8973, 0.272]], "relaxed_in": "PBE0", "starting_structure": "a measured one from the Crystallography Open Database", "before_relaxation": {"space_group": "P2_1", "cell": {"a": 7.8, "b": 5.546, "c": 13.011, "beta": 98.6}, "sites": [["La", "2a", 0.1475, 0, 0.0836], ["La", "2a", 0.2259, 0.587, 0.4007], ["La", "2a", 0.2789, 0.0913, 0.6138], ["La", "2a", 0.3502, 0.5387, 0.8909], ["Ti", "2a", 0.032, 0.5783, 0.6191], ["Ti", "2a", 0.078, 0.0467, 0.8228], ["Ti", "2a", 0.4167, 0.5438, 0.1737], ["Ti", "2a", 0.4729, 0.0815, 0.38], ["O", "2a", 0.03, 0.3173, 0.516], ["O", "2a", 0.033, 0.8813, 0.687], ["O", "2a", 0.089, 0.7873, 0.909], ["O", "2a", 0.098, 0.3723, 0.726], ["O", "2a", 0.121, 0.2633, 0.932], ["O", "2a", 0.175, 0.6203, 0.2], ["O", "2a", 0.224, 0.0423, 0.391], ["O", "2a", 0.275, 0.6433, 0.59], ["O", "2a", 0.327, 0.0183, 0.812], ["O", "2a", 0.387, 0.2723, 0.102], ["O", "2a", 0.401, 0.7523, 0.06], ["O", "2a", 0.441, 0.3863, 0.311], ["O", "2a", 0.479, 0.3153, 0.52], ["O", "2a", 0.483, 0.8783, 0.271]]}}, "values": {"volume_Å3_per_atom": 12.66, "density_g_per_cm3": 5.79, "band_gap_eV": 5.32, "least_direct_gap_eV": 5.34, "magnetic_order": "none"}, "measured": ["Measured at an unlisted temperature: a = 7.800 Å, b = 5.546 Å, c = 13.011 Å and β = 98.60° (Gasperin, Acta Crystallographica B, 1975; COD 1001022). The relaxed volume is 0.1% larger. In the measured cell, the relaxed fractional coordinates put every atom within 0.10 Å of its measured place."], "notes_on_the_results": {"notes": ["Relaxed La₂Ti₂O₇: space group P2_1, 44 atoms in the primitive cell, 12.66 Å³ per atom, 5.79 g/cm³", "Neighbours: La1 has 7 O at 2.38 to 2.52 Å. La2 has 10 O at 2.38 to 3.01 Å [2 more O at 3.29 to 3.32 Å]. La3 has 9 O at 2.42 to 2.89 Å [3 more O at 3.13 to 3.16 Å]. La4 has 8 O at 2.42 to 2.83 Å [1 more O at 3.09 Å]. Ti1, Ti2, Ti3 and Ti4 have 6 O (5 at 1.76 to 2.01 and 1 at 2.27 to 2.33 Å) [TiO₆ octahedron, uneven bonds, angles 78 to 103°]. O1 and O13 have 2 Ti (1 at 1.93 and 1 at 2.27 to 2.30 Å) and 3 La at 2.47 to 2.76 Å. O2, O6, O8 and O12 have 2 Ti at 1.93 to 2.01 Å (138 to 149° apart) and 2 La at 2.38 to 2.72 Å. O3, O5 and O11 have 1 Ti at 1.81 to 1.88 Å and 3 La at 2.42 to 2.57 Å. O4 and O14 have 2 Ti (1 at 1.79 and 1 at 2.28 to 2.33 Å) (152° apart) and 2 La at 2.66 to 2.77 Å. O7 has 2 Ti at 1.97 and 1.98 Å (165° apart) and 3 La (1 at 2.55, 1 at 2.89 and 1 at 3.01 Å). O9 has 2 Ti at 1.97 and 1.99 Å (164° apart) and 2 La at 2.53 and 2.83 Å. O10 has 1 Ti at 1.76 Å and 2 La at 2.38 and 2.42 Å. The shortest La–Ti distance is 3.32 Å, Ti–Ti 3.68 Å and La–La 3.86 Å.", "Formation energy: −3.518 eV per atom, from double hcp La (space group P6_3/mmc), ω-Ti (space group P6/mmm; PBE0 puts this form 12 meV per atom lower than hcp Ti) and O₂ molecules.", "Magnetism: no moments.", "r²SCAN had relaxed the crystal to 12.73 Å³ per atom.", "Band gap (PBE0): 5.32 eV, indirect, from a point near k = (0, 0.2, 0) to Γ. At their nearest, the two edges' k-points lie 0.23 Å⁻¹ apart. The least direct gap is 5.34 eV, at Γ. On this structure r²SCAN's gap is 3.39 eV, and its least direct gap is 3.41 eV. Here k is in the reciprocal axes of the conventional cell."]}, "run_times": {"this_calculation": ["The learned potential PET-MAD, first guess at the structure, which DFT may not use (44 atoms): 22 s on 4 vCPUs (AMD EPYC).", "r²SCAN single point, 3 runs (44 atoms): from 27 s (18 k-points, spin-polarised) to 52 s (80 k-points) on 16 vCPUs, summing to 1.9 min.", "r²SCAN single point (44 atoms, 9 k-points): 13 s on 4 vCPUs (AMD EPYC).", "r²SCAN relaxation (44 atoms, 18 k-points, 7 steps): 21 s on 16 vCPUs (AMD EPYC).", "PBE0 relaxation (44 atoms, 9 k-points, 8 steps): 2.5 min on 16 vCPUs (AMD EPYC).", "r²SCAN single point with band energies, 2 runs (44 atoms, 18 k-points): 23 s (bands at 15 k-points) and 38 s (bands at 72 k-points) on 16 vCPUs.", "PBE0 single point with band energies (44 atoms, 12 k-points, bands at 1 k-point): 52 s on 16 vCPUs (AMD EPYC).", "Together these used 1.8 vCPU-hours."]}}